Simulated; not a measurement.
{"formula": "MgI2", "space_group": "P-3m1", "property": "surface energy and band edges", "of": {"face": "(1 0 -1 1)", "termination": "I, with Mg at 1.84 Å beneath it as cut"}, "method": {"name": "r²SCAN+rVV10 on a slab, with HSE06 for the band edges that are marked so", "program": "dft", "known_error": "In our tests on ten faces, ionisation energies were on average 0.4 eV off in HSE06 and 0.8 in r²SCAN, and up to 1.1 and 1.7 too low (MgO), and seven faces' affinities 0.3 and 0.4 eV off on average, and up to 0.9 and 1.2; the surface energy is untested."}, "notes": ["Layers, chains or molecules can stay where the learned potential left them, with forces under the limit, so the outer atoms' moves are unsure.", "The cut isn't flat, but goes round some atoms.", "The cut breaks 6.2 Mg–I (2.92 Å) bonds per nm², for the two new faces together.", "The slab is bare and stoichiometric. A learned potential (PET-OMat) chose its cut and starting positions, from which r²SCAN+rVV10 relaxed it, with its middle held. A reconstruction may have been missed.", "The remaining notes are on the crystal's structure and ground state.", "The gap of a halide in r²SCAN+rVV10 is typically 25 to 35% too narrow, by our tests.", "With spin–orbit coupling a gap in r²SCAN+rVV10 is usually too narrow, so it needn't be nearer the real one than the gap without."], "values": {"surface_energy_J_per_m2": 0.28, "ionisation_energy_eV": 7.12, "electron_affinity_eV": 3.04, "ionisation_energy_hse06_eV": 7.46, "electron_affinity_hse06_eV": 3.0, "gap_at_face_eV": 4.08, "tensile_surface_stress_averaged_over_directions_N_per_m": 0.2, "outer_atoms_move_out_from_slab_middle_A": {"I": 0.02}}, "structure": {"cell": {"a": 4.154, "c": 6.881}, "sites": [["Mg", "1a", 0, 0, 0], ["I", "2d", "1/3", "2/3", 0.2425]], "relaxed_in": "r²SCAN+rVV10", "starting_structure": "a measured one from the Crystallography Open Database", "slab": {"atoms": 21, "thickness_A": 22.3, "surface_cell": {"a": 4.15, "b": 8.04, "gamma": 75.0}}}, "ground_state": {"method": "r²SCAN+rVV10", "program": "dft", "energy_above_hull_meV_per_atom": 0, "magnetic_order": "none"}, "notes_on_the_results": {"notes": ["The values leave out spin–orbit coupling, which takes the crystal's gap from 4.08 to 3.75 eV, and can move both band edges."]}, "run_times": {"this_property": ["The learned potential PET-OMat, first guess at the structure, which DFT may not use (3 atoms): 6 s on 4 vCPUs (AMD EPYC).", "The learned potential PET-OMat, screening and relaxations of candidate slabs, 3 runs (at most 128 atoms): from 17 s (1 face) to 64 s (12 faces) on 16 vCPUs (AMD EPYC), summing to 99 s.", "r²SCAN+rVV10 relaxation in a fixed cell, 2 runs (16 k-points, cell with vacuum, 2 steps): 9 s (6 atoms) and 15 s (9 atoms) on 4 vCPUs (Intel Xeon).", "r²SCAN+rVV10 relaxation in a fixed cell, 4 runs (cell with vacuum): from 12 s (15 atoms, 12 k-points, 4 steps) to 23 s (21 atoms, 12 k-points, 2 steps) on 16 vCPUs (Intel Xeon), summing to 71 s.", "r²SCAN+rVV10 single point, 9 runs: from 6 s (3 atoms, 100 k-points) to 29 s (15 atoms, 6 k-points, cell with vacuum) on 4 vCPUs (Intel Xeon), summing to 2.0 min.", "r²SCAN+rVV10 single point, 3 runs (15 k-points, cell with vacuum): from 9 s to 26 s (both of those: 21 atoms) on 16 vCPUs (Intel Xeon), summing to 46 s.", "r²SCAN+rVV10 single point with band energies, 2 runs: 5 s (3 atoms, 75 k-points, bands at 1 k-point) and 17 s (9 atoms, 25 k-points, bands at 16 k-points, cell with vacuum) on 4 vCPUs (Intel Xeon).", "r²SCAN+rVV10 single point with band energies, 2 runs (21 atoms, 15 k-points, cell with vacuum): 45 s (bands at 26 k-points) and 48 s (bands at 35 k-points) on 16 vCPUs (Intel Xeon).", "HSE06 single point with band energies (3 atoms, 75 k-points, bands at 4 k-points): 8 s on 16 vCPUs (AMD EPYC).", "HSE06 single point, 3 runs (cell with vacuum): from 7 s (6 atoms, 9 k-points) to 56 s (15 atoms, 6 k-points) on 16 vCPUs (Intel Xeon), summing to 88 s.", "Together these used 2.0 vCPU-hours.", "These runs were for 3 cuts of its faces together."]}}